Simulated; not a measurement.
{"formula": "Na2PaNpN4", "space_group": "P2/m", "property": "effective masses", "method": {"name": "r²SCAN without spin–orbit coupling or phonons, as the bare bands' conductivity masses, averaged over each edge's carriers at 300 K", "program": "The DFT code and BoltzTraP2 26.3.1"}, "notes": ["A carrier's mass is the harmonic mean over directions.", "The distance to the next band is the least at one k-point, among the states within 0.1 eV of the edge.", "The moments are held in their order, which a real crystal may have lost at 300 K. Another order, even of nearly the same energy, can halve or double a heavy mass.", "Values are capped at 50 mₑ. A heavier mass is only rough, and the interpolation's noise can make it far too light.", "In reality an actinide's 5f bands are much changed by spin–orbit coupling and by correlation, which are left out, so the figures for any edge that is made of them are only a rough guide.", "The remaining notes are on the crystal's structure and ground state.", "Few compounds of Pa have been made, so a missing competing phase is likelier than usual.", "A partly filled 5f shell has several states in r²SCAN, and a calculation can end in one that is up to 0.1 eV per atom above the lowest, with another gap and another ranking of the magnetic orders.", "The ground state's moments on neptunium are the spins alone, without the orbital moments that spin–orbit coupling brings. The real moments on neptunium, and their order, may be quite different, or they may vanish.", "r²SCAN puts the filled 5f levels of neptunium too high and the empty ones too low, so the real gap may be much wider than r²SCAN's.", "With spin–orbit coupling a gap in r²SCAN is usually too narrow, so it needn't be nearer the real one than the gap without.", "r²SCAN can choose the wrong magnetic order, or give one to a crystal that really has none."], "caution": "Some of these results are doubtful; see the notes after them.", "values": {"electron_mass_mₑ": 9.6, "electron_masses_by_direction_mₑ": {"along b": 5.3, "at 9° from [10−1]": 12, "at 8° from [101]": 23}, "electron_density_of_states_mass_mₑ": 11, "effective_density_of_conduction_states_at_300_K_per_cm3": 9.2e+20, "distance_to_the_next_conduction_band_of_its_spin_eV": 0.0, "hole_mass_mₑ": 8.3, "hole_masses_by_direction_mₑ": {"along b": 3.7, "along a": 12, "normal to the ab plane": "over 50"}, "hole_density_of_states_mass_mₑ": 11, "effective_density_of_valence_states_at_300_K_per_cm3": 8.9e+20, "distance_to_the_next_valence_band_of_its_spin_eV": 0.31}, "structure": {"cell": {"a": 5.895, "b": 3.594, "c": 6.044, "beta": 107.63}, "sites": [["Na", "1a", 0, 0, 0], ["Na", "1f", 0, 0.5, 0.5], ["Pa", "1e", 0.5, 0.5, 0], ["Np", "1g", 0.5, 0, 0.5], ["N", "2m", 0.3176, 0, 0.7565], ["N", "2n", 0.3131, 0.5, 0.2618]], "relaxed_in": "r²SCAN", "starting_structure": "a calculated one from the Alexandria database"}, "ground_state": {"method": "r²SCAN", "program": "dft", "energy_above_hull_meV_per_atom": null, "magnetic_order": "antiferromagnetic"}, "notes_on_the_results": {"notes": ["Holes: 3.66 mₑ along b, 11.8 along a and 310 normal to the ab plane, with a harmonic mean of 8.30. Their density-of-states mass, with all bands and valleys, is 10.8 mₑ. At the edge's own wavevector, the next band of its spin lies 0.48 eV lower. Among the states within 0.1 eV of the edge, that vertical distance falls to about 0.31 eV.", "The gap of these bands, 1.02 eV, is well under HSE06's, 2.29, so their edges may be other states than the real ones, or have other shapes.", "The magnetic cell is twice as large as the crystal's primitive cell. That folds the bands, so the next band can be the same one, brought from another wavevector.", "The remaining notes are on the crystal's structure and ground state.", "A run with spin–orbit coupling can settle in several states, so it was started both afresh and from the saved density of a run without the coupling. The start from the density gives the values with the coupling, since it ended 83 meV per Np atom below the fresh start, which had a gap of 0.34 eV. These starts can't rule out a still lower state. Each run that read the density was on the DFT code, and its time includes a repeat of the run that saved it."], "on_the_method": {"known_error": "We have no test on magnets or on bands as narrow as its electrons' and holes', whose masses depend strongly on the functional, and whose real carriers often hop as small polarons."}}, "run_times": {"this_property": ["r²SCAN single point with band energies, 6 runs (16 atoms, 160 k-points, spin-polarised): from 80 s (bands at 65 k-points) to 2.5 min (bands at 320 k-points) on 16 vCPUs (Intel Xeon), summing to 11 min.", "BoltzTraP2, band interpolation and Boltzmann transport (16 atoms, 12 bands, 452 irreducible k-points): 10 s on 4 vCPUs (AMD EPYC).", "Together these used 2.9 vCPU-hours."]}}